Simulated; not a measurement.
{"formula": "MgNiP", "space_group": "P4/nmm", "property": "Bader charges", "method": {"name": "r²SCAN, with Bader's analysis of the density", "program": "our DFT code", "known_error": "In our tests on over 100 crystals, our DFT code's and VASP's mean charges of an element differed by 0.01 e in the median, and by about 0.3 e at most, in perchlorates, where our DFT code's match a calculation with all the electrons."}, "notes": ["A Bader charge is not an oxidation state: in a salt it's usually smaller, and in an alloy it also counts how the atoms share the space.", "Our own script averages the atoms' charges, and gives any maximum of the density on a bond between two like atoms of a non-metal or metalloid to those atoms.", "Electrons between the atoms, as in an electride, count as an atom's unless the density has a maximum there."], "values": {"mean_charges_e": {"Mg": 1.64, "Ni": -0.15, "P": -1.49}, "mean_basin_volumes_Å3": {"Mg": 5.7, "Ni": 12.1, "P": 24.1}}, "structure": {"origin_choice": 2, "cell": {"a": 3.781, "c": 5.868}, "sites": [["Mg", "2c", 0.25, 0.25, 0.3294], ["Ni", "2a", 0.75, 0.25, 0], ["P", "2c", 0.25, 0.25, 0.7742]], "relaxed_in": "r²SCAN", "starting_structure": "a calculated one from the Alexandria database"}, "ground_state": {"method": "r²SCAN", "program": "our DFT code", "energy_above_hull_meV_per_atom": 35, "magnetic_order": "none"}, "notes_on_the_results": {"notes": ["The remaining notes are on the crystal's structure and ground state.", "Another structure of this formula, one from OQMD in space group Pnma, lies 13 meV per atom below the crystal."]}, "run_times": {"this_property": ["Our DFT code, r²SCAN single point with Bader charges (6 atoms, 972 k-points): 14 s on 4 vCPUs (AMD EPYC)."]}}